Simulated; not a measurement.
{"formula": "La2Zn3Sn6", "space_group": "Cmcm", "property": "relaxed structure and formation energy", "method": {"name": "r²SCAN", "program": "dft", "known_error": "On alloys and other crystals with few anions or none in our tests, it missed measured formation enthalpies by 0.05 eV per atom and volumes by 1.5% on average. Its competing phases and elements may have used any of our builds. Put on one zero, their energies agreed within 0.13 meV per atom in nine of ten, but about one magnetic run in fifty ended in another state."}, "notes": ["A learned potential took the relaxation's first steps, and DFT finished it. No distortion of lower symmetry was looked for, except any that an order of spins or orbitals brings, so the crystal may be unstable against one.", "The values with spin–orbit coupling rest on a further run, with no atom moved. All the others leave it out.", "The hull is built from a list of measured and predicted phases of these elements, in the same method. Most of those were relaxed by a learned potential and then loosely by DFT, which in a few left the potential's cell as it was.", "The states at the Fermi level are averaged over about 0.1 eV.", "A label such as La1 counts that element's sites, in the structure's order.", "The formation energy is relative to double hcp La, hcp Zn and grey Sn.", "Our list of phases has no other structure of this formula, so none was compared.", "r²SCAN puts grey tin, the reference for Sn, about 0.1 eV per atom too far below white tin, the metal (against the real difference in Mehl et al., arXiv:2010.07168). So a metal's formation energy can be about 0.1 eV too high for each Sn atom, as our fit to measured intermetallics also finds, with a wide scatter. That changes its energy above the hull only where elemental Sn is a competing phase."], "values": {"formation_energy_eV_per_atom": -0.445, "energy_above_hull_meV_per_atom": 0, "cohesive_energy_eV_per_atom": 3.34, "band_gap_eV": 0.0, "states_at_fermi_level_per_eV_per_atom": 0.24, "unenhanced_sommerfeld_coefficient_mJ_per_K2_per_mol_of_atoms": 0.58, "density_g_per_cm3": 7.14, "volume_Å3_per_atom": 25.08, "magnetic_order": "none", "formation_energy_with_spin_orbit_eV_per_atom": -0.446, "band_gap_with_spin_orbit_eV": 0.0, "states_at_fermi_level_with_spin_orbit_per_eV_per_atom": 0.22, "dimensions_of_bonding": 3, "is_polar": false, "nearest_neighbours_Å": {"Zn–Sn": 2.63, "La–Sn": 3.34}, "neighbours": {"La1 and La2": "8 Sn at 3.34 to 3.48 Å and 6 Zn at 3.41 to 3.55 Å [more Sn from 3.96 Å]", "Zn1": "5 Sn (1 at 2.63 and 4 at 2.76 Å) and 4 La (2 at 3.50 and 2 at 3.52 Å)", "Zn2": "4 Sn (2 at 2.77 and 2 at 2.80 Å), 3 Zn (1 at 2.88 and 2 at 3.24 Å) and 4 La (2 at 3.41 and 2 at 3.55 Å)", "Sn1": "4 Zn at 2.80 Å and 4 La (2 at 3.34 and 2 at 3.35 Å)", "Sn2": "5 Zn (1 at 2.63 and 4 at 2.77 Å) and 4 La (2 at 3.47 and 2 at 3.48 Å) [1 more La at 3.96 Å]", "Sn3": "1 Zn at 2.76 Å, 5 Sn (3 at 2.86 to 2.95 and 2 at 3.52 to 3.53 Å) and 2 La at 3.42 and 3.44 Å"}, "lowest_mixture_of_other_formulas": [{"formula": "La2Sn5", "space_group": "Cmmm", "share_of_atoms": 0.563, "formation_energy_eV_per_atom": -0.641, "structure_is_from": "the Materials Project"}, {"formula": "LaZn13", "space_group": "Fm-3c", "share_of_atoms": 0.294, "formation_energy_eV_per_atom": -0.249, "structure_is_from": "the Materials Project"}, {"formula": "Sn", "share_of_atoms": 0.143}], "energy_above_that_mixture_meV_per_atom": -11}, "structure": {"cell": {"a": 6.47, "b": 26.336, "c": 6.477}, "sites": [["La", "4c", 0, 0.0988, 0.25], ["La", "4c", 0, 0.3999, 0.25], ["Zn", "4c", 0, 0.8487, 0.25], ["Zn", "8e", 0.2773, 0, 0], ["Sn", "4c", 0, 0.5673, 0.25], ["Sn", "4c", 0, 0.9486, 0.25], ["Sn", "16h", 0.2282, 0.3038, 0.5224]], "relaxed_in": "r²SCAN", "before_relaxation": {"source": "a guess, made by putting other elements into another crystal's structure, and relaxing or resizing it with learned potentials", "space_group": "Cmcm", "cell": {"a": 6.485, "b": 25.904, "c": 6.497}, "sites": [["La", "4c", 0, 0.0975, 0.25], ["La", "4c", 0, 0.4002, 0.25], ["Zn", "4c", 0, 0.8482, 0.25], ["Zn", "8e", 0.2763, 0, 0], ["Sn", "4c", 0, 0.5671, 0.25], ["Sn", "4c", 0, 0.9492, 0.25], ["Sn", "16h", 0.2268, 0.3043, 0.5244]]}}, "notes_on_the_results": {"notes": ["The relaxed crystal is itself among the listed phases, one built by analogy with a form of La₂Zn₃Ge₆.", "No lower state came from starting with parallel or opposed spins."]}, "run_times": {"relaxation_and_ground_state": ["The learned potential PET-MAD, first guess at the structure, which DFT may not use (22 atoms): 12 s on 4 vCPUs (Intel Xeon).", "r²SCAN single point, 2 runs (22 atoms): 63 s (72 k-points, light settings) and 83 s (20 k-points, spin-polarised) on 4 vCPUs (Intel Xeon).", "r²SCAN single point, 10 runs: from 8 s (22 atoms, 100 k-points, light settings) to 42 s (22 atoms, 72 k-points, spin-polarised, light settings) on 16 vCPUs, summing to 3.4 min.", "r²SCAN relaxation (22 atoms, 72 k-points, 5 steps): 20 s on 16 vCPUs (AMD EPYC).", "r²SCAN single point with band energies (22 atoms, 72 k-points, bands at 79 k-points): 24 s on 16 vCPUs (AMD EPYC).", "r²SCAN single point with density of states (22 atoms, 60 k-points, 480-point k-mesh for the density of states): 38 s on 16 vCPUs (Intel Xeon).", "r²SCAN+SOC single point with density of states (22 atoms, 60 k-points, 480-point k-mesh for the density of states): 1.9 min on 16 vCPUs (AMD EPYC).", "Together these used 2.0 vCPU-hours."]}}